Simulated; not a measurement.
{"formula": "HgIn2S4", "space_group": "Fd-3m", "property": "an insulator's quasiparticle gap, as photoemission measures it", "method": {"name": "G₀W₀, starting from the crystal as relaxed in r²SCAN", "program": "dft", "settings": {"start": "HSE06"}, "as_run": ["G₀W₀ from HSE06, by the DFT code, on the structure that r²SCAN relaxed in the DFT code, with the screening's full dependence on frequency and without spin–orbit coupling or phonons."], "by_quantity": ["band gap, least direct gap: G₀W₀ from HSE06"], "in_general": "One step of many-body perturbation theory corrects a starting functional's band edges for screened exchange and correlation. Excitons, phonons and spin–orbit coupling, which usually lower absorption edges, are left out. Started from r²SCAN it averaged 0.1 eV above 24 simple solids' measured gaps, and started from HSE06 0.3, scattering by 0.2. From r²SCAN, shallow filled d levels left gaps too narrow, by 1.4 eV in CuCl and 0.5 in ZnO, probably partly because our basis is incomplete. The DFT code calculates the quasiparticle levels. Our own scripts extrapolate them in plane waves and k-points, interpolate the corrections onto the crystal's denser bands, and for heavy atoms may estimate spin–orbit coupling from its effect in r²SCAN."}, "notes": ["G₀W₀ from HSE06, by the DFT code, on the structure that r²SCAN relaxed in the DFT code, with the screening's full dependence on frequency and without spin–orbit coupling or phonons."], "caution": "Some of these results are doubtful; see the notes after them.", "values": {"band_gap_by_G₀W₀_from_HSE06_in_eV": 1.72, "least_direct_gap_by_G₀W₀_from_HSE06_in_eV": 1.96, "excess_of_the_least_direct_gap_over_the_band_gap_by_G₀W₀_from_HSE06_in_eV": 0.24}, "structure": {"origin_choice": 2, "cell": {"a": 10.943}, "sites": [["Hg", "8a", 0.125, 0.125, 0.125], ["In", "16d", 0.5, 0.5, 0.5], ["S", "32e", 0.2601, 0.2601, 0.2601]], "relaxed_in": "r²SCAN", "starting_structure": "a measured one from the Crystallography Open Database"}, "notes_on_the_results": {"notes": ["Band gap by G₀W₀: 1.72 eV, indirect, from a point near k = (0.56, 0.56, 0) to Γ. The least direct gap is 1.96 eV, at Γ. Here k is in the reciprocal axes of the conventional cell.", "In HSE06, G₀W₀'s two edge states lie 1.42 eV apart. With bare exact exchange in place of HSE06's exchange and correlation they would lie 7.1 eV apart, so screening takes back 5.3 eV. The quasiparticles' weights Z are 0.77 at the top and 0.81 at the bottom.", "Convergence: 27 k-points, with the screening and the empty bands cut off at 100 eV, give an unconverged 1.63 eV. Extrapolating the mesh, from 16 and 27 points, changes that by +0.06 eV. Extrapolating the basis, by runs with harder PAW files and cutoffs of up to 260 eV on a coarser mesh, from r²SCAN, and by a remainder that is fitted to higher cutoffs in small cells, changes it by +0.03 eV. An edge lies between the mesh's points, where the correction is interpolated. The numerical error is about ±0.07 eV, mostly from the basis.", "Spin–orbit coupling changes r²SCAN's gap by under 0.02 eV."], "on_the_method": {"caveats": ["An edge lies between the mesh's points, where the correction is interpolated. The numerical error is about ±0.07 eV, mostly from the basis."], "uncertainty_of_the_calculation": {"band gap": "0.07 eV"}}}, "run_times": {"this_calculation": ["G₀W₀@HSE06 quasiparticle energies with their ground state (14 atoms, 16 k-points, 814 bands, 100 eV screening cutoff): 1.9 min on 4 vCPUs (Intel Xeon).", "G₀W₀@HSE06 quasiparticle energies with their ground state (14 atoms, 3×3×3 k-mesh, 814 bands, 100 eV screening cutoff): 31 s on 16 vCPUs (Intel Xeon).", "G₀W₀@r²SCAN quasiparticle energies with their ground state, 3 runs (14 atoms, 1 k-point): from 14 s (814 bands, 100 eV screening cutoff) to 39 s (1,663 bands, 165 eV screening cutoff) on 4 vCPUs (Intel Xeon), summing to 75 s.", "G₀W₀@r²SCAN quasiparticle energies with their ground state (14 atoms, 1 k-point, 3,205 bands, 260 eV screening cutoff): 27 s on 16 vCPUs (Intel Xeon).", "r²SCAN single point with band energies, 2 runs (14 atoms, 4×4×4 k-mesh): 12 s (bands at 4 k-points) and 12 s (bands at 2 k-points) on 4 vCPUs (Intel Xeon).", "r²SCAN+SOC single point with band energies (14 atoms, 4×4×4 k-mesh, with a search for the band edges over many further k-points): 11 s on 16 vCPUs (AMD EPYC).", "Together these used 32 vCPU-minutes."]}}